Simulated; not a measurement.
{"fragment": "SiH3N(CH3)2", "formula": "SiC2H9N", "covered_by": "Si*, 14 in the cell, or 13.4 a nm²", "face": "δ-Ni₂Si(100)", "about": "Part of a network of reactions for the thermal atomic layer deposition of Ni2Si on itself. The slab was cut from the crystal at rev-vdW-DF2's lattice (a = 5.016, b = 3.715, c = 7.040 Å), and is 6.9 Å thick, with its lowest 44% of atoms held and Ni outermost. In rev-vdW-DF2 it had the lowest surface energy, by only 1 to 3%, of 57 endings of 9 low-index faces that aren't polar, each in its smallest cell, at chemical potentials midway between those of the film's equilibria with its two neighbouring solids. In rev-vdW-DF2's tests of this slab with Cl, CO and an adatom, a finer k-mesh than the energies' moved an energy of adsorption by up to 0.007 eV (0.5%), a wider cell (where the site was the same) by 0.009 eV (0.7%), and more held layers by 0.07 eV (5.0%), where the percentages are of those energies' mean size. The film is taken to be this form of the crystal, though it may grow in another, or be amorphous.", "method": "Plane-wave PAW DFT in our DFT code. rev-vdW-DF2 made the structures and vibrations, from starts that learned potentials proposed, and r²SCAN+rVV10, optB88-vdW and RPBE are single points on those structures. optB88-vdW is close kin to rev-vdW-DF2, so their agreement shows little. RPBE has no dispersion, so it binds large fragments too weakly, to the slab and to each other. A star marks what is adsorbed. Energies are electronic, with no zero-point energy unless they say so. PET-MAD ran with D3 dispersion. The slab is Ni48Si24, with its lowest 32 atoms held, in a cell of 1.05 nm² by 25 Å, with a dipole correction. Its k-mesh is 2×2 shifted for structures and 3×3 for energies, which are extrapolated from a Gaussian smearing of 0.2 eV. Each energy had a search for lower electronic states. rev-vdW-DF2's also tested for a magnet, and the other methods have spin only where it found one. In a bond or a structure the slab's atoms are marked (s) and the layer's (l), and z is from the slab's highest atom under the layer alone. Atoms count as bonded within 1.22 times the sum of their covalent radii plus 0.1 Å, and hollows of different stacking aren't told apart. Wavenumbers are with the slab held still, so by the reduced mass the stretch of a bond to one of its atoms is too low, by up to about half where that atom is much the lighter. The layer is held still too, so the stretch of a heavy atom's bond to one of its light atoms can be several times too low. The layer serves as the surface. Its atoms stay near their places in the lowest arrangement found in which all touch the slab, and none of the slab's moves by over about 1.8 Å. Each energy is taken against that layer alone. Whatever the equation names is added to the whole layer. Whether such a layer would form, or last at a process's temperature, isn't tested here.", "the_layer_alone_in_rev-vdW-DF2": {"copies_by_their_bonds": {"Si to 2 Ni": 4, "Si to 3 Ni and 2 Si": 4, "Si to 2 Ni and 1 Si": 2, "Si to 3 Ni and 1 Si": 2, "Si to 1 Ni": 2}, "contacts_of_bonding_length_between_copies": {"Si–Si": 18}}, "known_errors": ["Against 9 binding energies of H, O and small molecules on Ru, Rh and Ir, derived from measurements, the mean absolute error was 0.33 eV (29% of the mean size) in rev-vdW-DF2, 0.49 (43%) in r²SCAN+rVV10, 0.33 (29%) in optB88-vdW and 0.29 (25%) in RPBE. In rev-vdW-DF2, all of them were too strong. RPBE's error is mostly that of NH₃ and two alkanes, which it binds too weakly or not at all. In rev-vdW-DF2, 7 differences between them of over 0.2 eV (0.61 on average) were 25% off, and 100% had the right sign. So rev-vdW-DF2 missed our pass mark (0.2 eV and 25%, with differences under 50% off and 85% right in sign). Trends between faces are barely tested. No measured case had a halogen, a precursor or a large ligand, or was on Mo or a compound.", "That check is of clean faces. Among spectators only two values were checked, water's binding among O on Ru and CO's barrier to burning among O on Rh (with 0.44 of a layer, against the measured 0.5), and the mean absolute error was 0.18 eV (20% of the mean size) in rev-vdW-DF2, 0.33 (37%) in r²SCAN+rVV10, 0.18 (21%) in optB88-vdW and 0.27 (30%) in RPBE. These are too few for a pass.", "A lower arrangement may exist. A fragment that is no step's reactant has seldom had such a start.", "Of 161 random states and tops on covered faces, a search twice as long from another seed found one lower by over 0.1 eV for 29 (18%), by 1.12 eV at most, and only a higher one for 25. It found one for 1 of the 2 that had none.", "In 14 random cases with no spin in the narrower cells, VASP's r²SCAN+rVV10 gave the saddles' heights over their two ends within 0.008 eV of this program's on average (1.0% of their mean size), and 0.04 eV at worst."], "search": "The learned potential PET-MAD relaxed 112 starts, and then 64 changes to the lowest. The starts brought the free molecule down onto the layer, so a lower form may lie behind a barrier. Another learned potential relaxed the lowest again, with more starts. DFT relaxed 5 of the proposed structures.", "reaction": "SiH3N(CH3)2(g) → SiH3N(CH3)2*", "its_energy_eV": {"covered": {"rev-vdW-DF2": -1.0, "r²SCAN+rVV10": -1.29, "optB88-vdW": -0.96, "RPBE": 0.13, "range": "1.42 eV, 168% of their mean size (0.33 eV without RPBE)", "signs": "differ, but only by RPBE's"}, "clean": {"rev-vdW-DF2": -2.26, "r²SCAN+rVV10": -2.56, "optB88-vdW": -2.16, "RPBE": -1.14}}, "rise_from_the_clean_face_eV": {"rev-vdW-DF2": 1.26, "r²SCAN+rVV10": 1.27, "optB88-vdW": 1.2, "RPBE": 1.27, "range": "0.07 eV, 6% of their mean size (0.07 eV without RPBE)", "signs": "agree"}, "in_rev-vdW-DF2": {"bonded": "N to 1 Si", "bonded_on_the_clean_face": "N to 1 Ni; Si to 2 Ni and 1 Si; H to 1 Ni (×2)", "bonds_to_the_slab_Å": {"N5–Si(l)": [2.02]}, "own_bonds_Å": {"C1–N5": 1.5, "N5–C6": 1.49, "N5–Si10": 1.84, "Si10–H11": 1.48, "Si10–H12": 1.49, "Si10–H13": 1.48}, "bader_charge_e": -0.05, "bader_charges_e": {"C1": 0.26, "N5": -1.51, "C6": 0.25, "Si10": 2.7}, "work_function_eV": {"the_layer_alone": 4.92, "with_it": 3.65}, "wavenumbers_cm-1": "47 71 112 136 192 210 222 258 277 283 329 437 595 635 670 854 878 891 915 991 1082 1095 1154 1202 1383 1410 1421 1425 1442 1446 2147 2188 2217 2924 2938 3004 3007 3017 3039", "structure_Å": "C1 0.00 0.00 4.30; H2 -0.12 0.35 5.34; H3 0.98 -0.48 4.18; H4 -0.78 -0.74 4.07; N5 -0.13 1.16 3.37; C6 -1.46 1.80 3.62; H7 -1.55 2.08 4.68; H8 -1.56 2.70 2.99; H9 -2.26 1.09 3.35; Si10 1.22 2.36 3.72; H11 2.49 1.61 3.59; H12 0.97 2.75 5.14; H13 1.05 3.51 2.81; Si(l) 0.01 0.51 1.46"}, "notes": ["SiH3N(CH3)2* is bound differently on the clean face (N to 1 Ni; Si to 2 Ni and 1 Si; H to 1 Ni (×2)), so the two faces' values are of unlike states."], "doubts": ["Some of these results are doubtful; see the notes after them."], "notes_on_the_results": {"doubts": ["SiH3N(CH3)2* moves an atom of the slab or the layer by 1.1 Å, so it doesn't simply lie on the face as that was cut.", "In rev-vdW-DF2 1 of 5 starts of SiH3N(CH3)2* on the clean face didn't stay as they were. The lowest of those became SiH2N(CH3)2* + H*, 0.04 eV below the given state, which may be short-lived.", "On PET-MAD 17 of 112 starts of SiH3N(CH3)2* on the clean face broke up, so it may split as it lands. Its state is only the lowest that stayed whole."]}, "run_times": ["a search for a fragment's layers with the learned potential PET-MAD (97 atoms): 3,870 s on 16 vCPUs (AMD EPYC).", "anneals by molecular dynamics, and relaxations with a learned potential, and not DFT (86 atoms): 100 s on one shared H100.", "relaxations with a learned potential, and not DFT, 2 runs (86 to 99 atoms): 1 to 20 s each on one shared H100.", "rev-vdW-DF2 relaxation of a slab in our DFT code, 10 runs (86 to 99 atoms): 56 to 476 s each on 16 vCPUs (AMD EPYC, Intel Xeon).", "rev-vdW-DF2 single point on a slab in our DFT code, with a search for lower electronic states, 4 runs (86 to 99 atoms): 45 to 702 s each on 16 vCPUs (AMD EPYC, Intel Xeon).", "a search for a fragment's poses with the learned potential PET-MAD (99 atoms): 908 s on 16 vCPUs (AMD EPYC).", "r²SCAN+rVV10 single point on a slab in our DFT code, with a search for lower electronic states, 2 runs (86 to 99 atoms): 115 to 205 s each on 16 vCPUs (AMD EPYC, Intel Xeon).", "optB88-vdW single point on a slab in our DFT code, with a search for lower electronic states, 2 runs (86 to 99 atoms): 66 to 72 s each on 16 vCPUs (Intel Xeon).", "RPBE single point on a slab in our DFT code, with a search for lower electronic states, 2 runs (86 to 99 atoms): 44 to 58 s each on 16 vCPUs (AMD EPYC, Intel Xeon).", "rev-vdW-DF2 force constants of an adsorbate by finite differences in our DFT code, 3 runs (99 atoms): 294 to 415 s each on 16 vCPUs (AMD EPYC)."]}